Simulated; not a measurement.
{"formula": "UB2", "space_group": "P6/mmm", "property": "magnetic order and moments", "units": {"net spin moment": "μB per formula unit", "spin moment of U": "μB"}, "notes": ["An atom's calculated moment is the spin within a sphere whose radius is about 0.4 of its shortest bond. That isn't what is measured: in an ionic crystal it leaves out part of the ion's spin, a tenth in one test. So no difference from a measured moment is worked out.", "The measured volume is a single paper's, mostly at room temperature, and other papers' can differ from it by 1 or 2%.", "A ground state's magnetic order is among collinear orders.", "A ground state's net spin moment is of the spins alone.", "A ground state's spin moment of U is of the spin within an atomic sphere.", "A hybrid's magnetic order is among a few collinear orders from r²SCAN's search.", "The starting structure is a measured one from the Crystallography Open Database, with 3 atoms in the primitive cell.", "Each ground state has the lowest of a few collinear magnetic orders, which needn't be the real crystal's.", "A method without structure_from relaxed the crystal itself. Its time sums all of its runs on this crystal, with any search of magnetic orders. A method with structure_from starts from that ground state, whose runs its time leaves out, and so does one with relaxed_again_from, which then relaxes the crystal by its own method. Runs on elements and free atoms, which many crystals share, are mostly left out too. Machines differ, so like runs' times can differ severalfold. K-points are counted before symmetry."], "calculated": {"the local density approximation": [{"method": "LDA", "program": "our DFT code", "values": {"magnetic order": "none", "net spin moment": 0.0, "spin moment of U": 0.0}, "volume_above_measured_percent": -6.7, "vCPU_hours": 0.066, "longest_run": "Our DFT code, LDA relaxation (3 atoms, 8,228 k-points, 6 steps): 17 s on 4 vCPUs (AMD EPYC)"}], "GGAs": [{"method": "AM05", "program": "VASP 6.6.1", "values": {"magnetic order": "none", "net spin moment": 0.0, "spin moment of U": 0.0}, "volume_above_measured_percent": -5.6}, {"method": "BLYP", "program": "our DFT code", "values": {"magnetic order": "none", "net spin moment": 0.0, "spin moment of U": 0.0}, "volume_above_measured_percent": 3.0, "vCPU_hours": 0.082, "longest_run": "Our DFT code, BLYP relaxation (3 atoms, 7,056 k-points, 5 steps): 18 s on 4 vCPUs (AMD EPYC)"}, {"method": "PBE", "program": "VASP 6.6.1", "values": {"magnetic order": "none", "net spin moment": 0.0, "spin moment of U": 0.0}, "volume_above_measured_percent": -2.2}, {"method": "PBE", "program": "our DFT code", "values": {"magnetic order": "none", "net spin moment": 0.0, "spin moment of U": 0.0}, "volume_above_measured_percent": -2.1, "vCPU_hours": 0.067, "longest_run": "Our DFT code, PBE relaxation (3 atoms, 8,228 k-points, 5 steps): 13 s on 4 vCPUs (AMD EPYC)"}, {"method": "PBEsol", "program": "our DFT code", "values": {"magnetic order": "none", "net spin moment": 0.0, "spin moment of U": 0.0}, "volume_above_measured_percent": -4.9, "vCPU_hours": 0.066, "longest_run": "Our DFT code, PBEsol relaxation (3 atoms, 8,228 k-points, 5 steps): 14 s on 4 vCPUs (AMD EPYC)"}, {"method": "PBEsol", "program": "VASP 6.6.1", "values": {"magnetic order": "none", "net spin moment": 0.0, "spin moment of U": 0.0}, "volume_above_measured_percent": -4.9}, {"method": "revPBE", "program": "our DFT code", "values": {"magnetic order": "none", "net spin moment": 0.0, "spin moment of U": 0.0}, "volume_above_measured_percent": -0.9, "vCPU_hours": 0.068, "longest_run": "Our DFT code, revPBE relaxation (3 atoms, 7,497 k-points, 5 steps): 12 s on 4 vCPUs (AMD EPYC)"}, {"method": "RPBE", "program": "our DFT code", "values": {"magnetic order": "none", "net spin moment": 0.0, "spin moment of U": 0.0}, "volume_above_measured_percent": -0.5, "vCPU_hours": 0.068, "longest_run": "Our DFT code, RPBE relaxation (3 atoms, 7,497 k-points, 5 steps): 12 s on 4 vCPUs (AMD EPYC)"}], "GGAs with dispersion forces": [{"method": "BEEF-vdW", "program": "VASP 6.6.1", "values": {"magnetic order": "none", "net spin moment": 0.0, "spin moment of U": 0.0}, "volume_above_measured_percent": -1.6}, {"method": "optB86b-vdW", "program": "VASP 6.6.1", "values": {"magnetic order": "none", "net spin moment": 0.0, "spin moment of U": 0.0}, "volume_above_measured_percent": -2.5}, {"method": "optB88-vdW", "program": "VASP 6.6.1", "values": {"magnetic order": "none", "net spin moment": 0.0, "spin moment of U": 0.0}, "volume_above_measured_percent": -0.8}, {"method": "PBE+D3", "program": "our DFT code", "values": {"magnetic order": "none", "net spin moment": 0.0, "spin moment of U": 0.0}, "volume_above_measured_percent": -5.1, "vCPU_hours": 0.076, "longest_run": "Our DFT code, PBE+D3 relaxation (3 atoms, 8,228 k-points, 5 steps): 17 s on 4 vCPUs (AMD EPYC)"}, {"method": "rev-vdW-DF2", "program": "VASP 6.6.1", "values": {"magnetic order": "none", "net spin moment": 0.0, "spin moment of U": 0.0}, "volume_above_measured_percent": -2.7}, {"method": "revPBE+D3", "program": "our DFT code", "values": {"magnetic order": "none", "net spin moment": 0.0, "spin moment of U": 0.0}, "volume_above_measured_percent": -6.5, "vCPU_hours": 0.069, "longest_run": "Our DFT code, revPBE+D3 relaxation (3 atoms, 8,228 k-points, 5 steps): 16 s on 4 vCPUs (AMD EPYC)"}, {"method": "rVV10", "program": "VASP 6.6.1", "values": {"magnetic order": "none", "net spin moment": 0.0, "spin moment of U": 0.0}, "volume_above_measured_percent": 0.6}, {"method": "vdW-DF-cx", "program": "VASP 6.6.1", "values": {"magnetic order": "none", "net spin moment": 0.0, "spin moment of U": 0.0}, "volume_above_measured_percent": -3.3}, {"method": "vdW-DF2", "program": "VASP 6.6.1", "qualified_as": {"magnetic order": "undecided"}, "values": {"magnetic order": "ferromagnetic", "net spin moment": 1.05, "spin moment of U": 0.92}, "volume_above_measured_percent": 6.3}, {"method": "vdW-DF3-opt2", "program": "VASP 6.6.1", "values": {"magnetic order": "none", "net spin moment": 0.0, "spin moment of U": 0.0}, "volume_above_measured_percent": -3.0}], "meta-GGAs": [{"method": "LAK", "program": "VASP 6.6.1", "values": {"magnetic order": "ferromagnetic", "net spin moment": 1.5, "spin moment of U": 1.27}, "volume_above_measured_percent": 1.2}, {"method": "MS2", "program": "VASP 6.6.1", "values": {"magnetic order": "none", "net spin moment": 0.0, "spin moment of U": 0.0}, "volume_above_measured_percent": -5.6}, {"method": "revTPSS", "program": "VASP 6.6.1", "values": {"magnetic order": "none", "net spin moment": 0.0, "spin moment of U": 0.0}, "volume_above_measured_percent": -4.9}, {"method": "r²SCAN", "program": "our DFT code", "qualified_as": {"magnetic order": "undecided"}, "values": {"magnetic order": "ferromagnetic", "net spin moment": 1.2, "spin moment of U": 1.02}, "volume_above_measured_percent": -1.2, "vCPU_hours": 1.4, "longest_run": "Our DFT code, r²SCAN relaxation (12 atoms, 648 k-points, spin-polarised, 5 steps): 75 s on 16 vCPUs (AMD EPYC)"}, {"method": "r²SCAN", "program": "VASP 6.6.1", "qualified_as": {"magnetic order": "undecided"}, "values": {"magnetic order": "ferromagnetic", "net spin moment": 1.24, "spin moment of U": 1.05}, "volume_above_measured_percent": -1.2}, {"method": "r²SCAN+D3", "program": "our DFT code", "qualified_as": {"magnetic order": "undecided"}, "values": {"magnetic order": "ferromagnetic", "net spin moment": 1.15, "spin moment of U": 0.98}, "volume_above_measured_percent": -2.7, "vCPU_hours": 1.8, "longest_run": "Our DFT code, r²SCAN+D3 single point (12 atoms, 2,592 k-points, spin-polarised): 2.9 min on 16 vCPUs (Intel Xeon)"}, {"method": "r²SCAN+D4", "program": "our DFT code", "qualified_as": {"magnetic order": "undecided"}, "values": {"magnetic order": "ferromagnetic", "net spin moment": 1.17, "spin moment of U": 0.99}, "volume_above_measured_percent": -2.3, "vCPU_hours": 1.2, "longest_run": "Our DFT code, r²SCAN+D4 relaxation (12 atoms, 288 k-points, spin-polarised, 7 steps): 55 s on 16 vCPUs (Intel Xeon)"}, {"method": "r²SCAN+rVV10", "program": "our DFT code", "qualified_as": {"magnetic order": "undecided"}, "values": {"magnetic order": "ferromagnetic", "net spin moment": 1.17, "spin moment of U": 0.99}, "volume_above_measured_percent": -2.0, "vCPU_hours": 1.1, "longest_run": "Our DFT code, r²SCAN+rVV10 relaxation (12 atoms, 288 k-points, spin-polarised, 8 steps): 59 s on 16 vCPUs (AMD EPYC)"}, {"method": "SCAN", "program": "VASP 6.6.1", "notes": ["In our first four compounds of uranium, SCAN in VASP lay unusually far from r²SCAN, by 0.6 to 0.9 eV per U and 3 to 5% in volume. We haven't checked whether that comes from the functional or from its PAW file, which was made for PBE."], "values": {"magnetic order": "none", "net spin moment": 0.0, "spin moment of U": 0.0}, "volume_above_measured_percent": -5.5}], "hybrid functionals": [{"method": "B3LYP", "program": "our DFT code", "qualified_as": {"magnetic order": "its energy against the other sort of order wasn't established", "net spin moment": "in its own antiferromagnetic order"}, "values": {"magnetic order": "antiferromagnetic", "net spin moment": 0.0, "spin moment of U": 1.18}, "volume_above_measured_percent": 2.8, "vCPU_hours": 13, "longest_run": "Our DFT code, B3LYP single point (6 atoms, 400 k-points, spin-polarised): 16 min on 16 vCPUs (Intel Xeon)"}, {"method": "HSE06", "program": "our DFT code", "qualified_as": {"magnetic order": "its energy against the other sort of order wasn't established", "net spin moment": "in its own antiferromagnetic order"}, "values": {"magnetic order": "antiferromagnetic", "net spin moment": 0.0, "spin moment of U": 1.09}, "volume_above_measured_percent": -1.4, "vCPU_hours": 8.1, "longest_run": "Our DFT code, HSE06 relaxation (6 atoms, 400 k-points, spin-polarised, 6 steps): 10 min on 16 vCPUs (AMD EPYC)"}, {"method": "HSE06+D3", "program": "our DFT code", "qualified_as": {"magnetic order": "its energy against the other sort of order wasn't established", "net spin moment": "in its own antiferromagnetic order"}, "values": {"magnetic order": "antiferromagnetic", "net spin moment": 0.0, "spin moment of U": 1.01}, "volume_above_measured_percent": -6.1, "vCPU_hours": 7.8, "longest_run": "Our DFT code, HSE06+D3 relaxation (6 atoms, 400 k-points, spin-polarised, 6 steps): 12 min on 16 vCPUs (AMD EPYC)"}, {"method": "PBE0", "program": "our DFT code", "qualified_as": {"magnetic order": "its energy against the other sort of order wasn't established", "net spin moment": "in its own antiferromagnetic order"}, "values": {"magnetic order": "antiferromagnetic", "net spin moment": 0.0, "spin moment of U": 1.13}, "volume_above_measured_percent": -1.2, "vCPU_hours": 14, "longest_run": "Our DFT code, PBE0 relaxation (6 atoms, 400 k-points, spin-polarised, 5 steps): 17 min on 16 vCPUs (AMD EPYC)"}, {"method": "r²SCAN0", "program": "our DFT code", "qualified_as": {"magnetic order": "undecided"}, "values": {"magnetic order": "ferromagnetic", "net spin moment": 1.58, "spin moment of U": 1.34}, "volume_above_measured_percent": 0.4, "vCPU_hours": 13, "longest_run": "Our DFT code, r²SCAN0 single point (3 atoms, 800 k-points, spin-polarised): 15 min on 16 vCPUs (Intel Xeon)"}, {"method": "r²SCANh", "program": "our DFT code", "qualified_as": {"magnetic order": "undecided"}, "values": {"magnetic order": "ferromagnetic", "net spin moment": 1.31, "spin moment of U": 1.12}, "volume_above_measured_percent": -1.6, "vCPU_hours": 8.4, "longest_run": "Our DFT code, r²SCANh single point (6 atoms, 400 k-points, spin-polarised): 6.5 min on 16 vCPUs (AMD EPYC)"}]}, "without_a_value": [{"methods": ["HSEsol in our DFT code"], "why": "It gave no result. The electrons did not reach self-consistency."}, {"methods": ["r²SCAN in ABINIT"], "why": "Our set-up doesn't run it."}, {"methods": ["OFR2 in VASP"], "why": "Our set-up doesn't run it."}], "notes_on_the_results": {"notes_on_several_methods": [{"methods": ["vdW-DF2", "LAK", "r²SCAN", "r²SCAN+D3", "r²SCAN+D4", "r²SCAN+rVV10", "B3LYP", "HSE06", "HSE06+D3", "PBE0", "r²SCAN0", "r²SCANh"], "note": "The real moments on uranium, and their order, may be quite different, and in many such metals they vanish."}]}}